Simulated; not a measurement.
{"formula": "Rb3GdI4Br2", "space_group": "C2", "property": "relaxed structure and formation energy", "method": {"name": "r²SCAN+rVV10", "program": "our DFT code"}, "notes": ["A learned potential took the relaxation's first steps, and DFT finished it. No distortion of lower symmetry was looked for, except any that an order of spins or orbitals brings, so the crystal may be unstable against one.", "The values with spin–orbit coupling rest on a further run, with no atom moved and the spins started along c. All the others leave it out. In our tests on six compounds, our DFT code and VASP differed by 0.01 eV per atom on average in the coupling's effect on the formation energy.", "The hull is built from a list of measured and predicted phases of these elements, in the same method. Most of those were relaxed by a learned potential and then loosely by DFT, which in a few left the potential's cell as it was.", "A label such as Rb1 counts that element's sites, in the structure's order.", "Our list of phases has no other structure of this formula, so none was compared.", "The gap of a halide in r²SCAN+rVV10 is typically 25 to 35% too narrow, by our tests.", "With spin–orbit coupling a gap in r²SCAN+rVV10 is usually too narrow, so it needn't be nearer the real one than the gap without.", "r²SCAN+rVV10 can choose the wrong magnetic order, or give one to a crystal that really has none."], "caution": "Some of these results are doubtful; see the notes after them.", "structure": {"cell": {"a": 8.716, "b": 14.293, "c": 8.347, "beta": 111.93}, "sites": [["Rb", "2a", 0, 0, 0], ["Rb", "2a", 0, 0.3258, 0], ["Rb", "2b", 0, 0.8676, 0.5], ["Gd", "2a", 0, 0.6531, 0], ["I", "4c", 0.1891, 0.6596, 0.7548], ["I", "4c", 0.2322, 0.8021, 0.2366], ["Br", "4c", 0.2211, 0.5143, 0.1998]], "relaxed_in": "r²SCAN+rVV10", "before_relaxation": {"source": "a calculated one, made by putting other elements into a structure from the Materials Project or the Crystallography Open Database and relaxing it with the learned potential PET-OMat", "space_group": "C2", "cell": {"a": 8.897, "b": 14.85, "c": 8.681, "beta": 111.47}, "sites": [["Rb", "2a", 0, 0, 0], ["Rb", "2a", 0, 0.3292, 0], ["Rb", "2b", 0, 0.8588, 0.5], ["Gd", "2a", 0, 0.6517, 0], ["I", "4c", 0.1936, 0.6617, 0.7683], ["I", "4c", 0.2209, 0.7997, 0.2249], ["Br", "4c", 0.2165, 0.5172, 0.1923]]}}, "values": {"formation_energy_eV_per_atom": -1.762, "energy_above_hull_meV_per_atom": 68, "cohesive_energy_eV_per_atom": 3.32, "band_gap_eV": 2.86, "gap_is_direct": false, "least_direct_gap_eV": 2.89, "density_g_per_cm3": 3.72, "volume_Å3_per_atom": 48.23, "magnetic_order": "ferromagnetic", "kind_of_order_is_decided_in_this_method": false, "net_moment_μB_per_formula_unit": 7.0, "formation_energy_with_spin_orbit_eV_per_atom": -1.751, "band_gap_with_spin_orbit_eV": 2.47, "dimensions_of_bonding": 3, "is_polar": true, "nearest_neighbours_Å": {"Gd–Br": 2.83, "Gd–I": 3.07, "Rb–Br": 3.37}, "neighbours": {"Rb1": "2 Br at 3.43 Å and 4 I (2 at 3.55 and 2 at 3.61 Å) [RbBr₂I₄ octahedron, angles 73 to 102°]", "Rb2": "2 Br at 3.37 Å and 4 I (2 at 3.59 and 2 at 3.61 Å) [RbBr₂I₄ octahedron, angles 74 to 100°]", "Rb3": "2 Br at 3.47 Å and 4 I (2 at 3.62 and 2 at 3.67 Å) [RbBr₂I₄ octahedron, angles 71 to 106°]", "Gd": "2 Br at 2.83 Å and 4 I (2 at 3.07 and 2 at 3.09 Å) [GdBr₂I₄ octahedron, angles 87 to 93°]", "I1 and I2": "1 Gd at 3.07 to 3.09 Å and 3 Rb at 3.55 to 3.67 Å", "Br": "1 Gd at 2.83 Å and 3 Rb (1 at 3.37, 1 at 3.43 and 1 at 3.47 Å)"}, "lowest_mixture_of_other_formulas": [{"formula": "Rb2GdI5", "space_group": "Pnma", "share_of_atoms": 0.48, "formation_energy_eV_per_atom": -1.69, "structure_is_by_analogy": true}, {"formula": "Rb2GdBr5", "space_group": "Pnma", "share_of_atoms": 0.32, "formation_energy_eV_per_atom": -2.115, "structure_is_by_analogy": true}, {"formula": "RbI", "space_group": "Fm-3m", "share_of_atoms": 0.2, "formation_energy_eV_per_atom": -1.71, "structure_is_from": "the Materials Project"}], "energy_above_that_mixture_meV_per_atom": 68}, "notes_on_the_results": {"notes": ["The formation energy is relative to bcc Rb, ferromagnetic hcp Gd, solid I₂ and solid Br₂.", "The magnetic order is undecided, since the lowest states are too close to rank with confidence. The spins lie 8.3 Å or more apart and hardly couple, so they would be paramagnetic at all but the lowest temperatures.", "The band gap runs from the top of the valence bands at Γ in the majority spin to the bottom of the conduction bands at the zone-boundary point k = (0.5, 0.5, −0.5) in the other. The least direct gap within one spin lies at the zone-boundary point k = (0.5, 0.5, −0.5). Here k is in the reciprocal axes of the conventional cell."], "on_the_method": {"known_error": "On compounds with a large volume per atom in our tests, it missed measured formation enthalpies by 0.06 eV per atom and volumes by 1.7% on average. Its competing phases and elements may have used any of our builds. Put on one zero, their energies agreed within 0.13 meV per atom in nine of ten, but about one magnetic run in fifty ended in another state."}}, "run_times": {"relaxation_and_ground_state": ["The learned potential PET-OMat, first guess at the structure, which DFT may not use (10 atoms): 9 s on 4 vCPUs (Intel Xeon).", "Our DFT code, r²SCAN+rVV10 single point, 4 runs (10 atoms, spin-polarised): from 39 s (24 k-points, light settings) to 52 s (3×3×3 k-mesh) on 4 vCPUs (Intel Xeon), summing to 2.9 min.", "Our DFT code, r²SCAN+rVV10 single point, 7 runs (spin-polarised, light settings): from 7 s (10 atoms, 36 k-points) to 27 s (20 atoms, 18 k-points) on 16 vCPUs, summing to 1.9 min.", "Our DFT code, r²SCAN+rVV10 relaxation, 4 runs (spin-polarised): from 22 s (20 atoms, 48 k-points, 2 steps) to 37 s (10 atoms, 3×3×3 k-mesh, 6 steps) on 16 vCPUs, summing to 1.9 min.", "Our DFT code, r²SCAN+rVV10 single point with band energies, 3 runs (10 atoms, spin-polarised): from 15 s (18 k-points, bands at 14 k-points) to 61 s (96 k-points, bands at 59 k-points) on 16 vCPUs (Intel Xeon), summing to 2.2 min.", "Our DFT code, r²SCAN+rVV10+SOC single point with band energies, 2 runs (10 atoms, 18 k-points): 24 s (bands at 14 k-points) and 63 s (with a search for the band edges over many further k-points) on 16 vCPUs (Intel Xeon).", "Together these used 2.2 vCPU-hours."]}}